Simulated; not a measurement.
{"formula": "Pd8In2As", "space_group": "P4/mmm", "property": "orbital make-up of the electronic states", "method": {"name": "r²SCAN, with Löwdin's projections of the states", "program": "our DFT code", "known_error": "In our tests on 61 crystals, our DFT code and VASP agreed within 0.05 eV on a centre and 1 point on a share nine times in ten, but another choice of orbitals often changes a share by 10 to 60% of itself, and typically moves a centre by 0.1 eV, or by 0.3 for an early metal's d and 0.7 for a metal's p."}, "notes": ["Our DFT code projects the states on free atoms' orbitals, made orthogonal by Löwdin's method, and our own script averages over energy, so counts and shares are approximate.", "A shell's centre is the mean energy of the middle 80% of its filled states, over all its element's atoms, and its marks are the means around their 10% and 90% points. Its count includes its share of the bonds, so a formally empty shell has one too.", "Energies are from the Fermi level, and states are counted down to −12 eV, or −17 for In 5s, In 5p, As 4s and As 4p. A shell may have gaps between its marks, so its centre is a mean and needn't be a level. Weight in a distant band can pull a mark far out, and the centre too.", "Densities of states are of both spins, and are converged to about 5%, except beside narrow peaks and in dips. Those at the Fermi level are averaged over about 0.1 eV, so beside a steep edge they take in its tail.", "The rest of the states lies in shells that aren't named, such as most elements' outer s, or in no orbital, as between the atoms. Most metals' empty p shells aren't projected on, so their neighbours' counts and shares take in part of that weight.", "These states are calculated without spin–orbit coupling, which would split In 5p."], "structure": {"cell": {"a": 4.013, "c": 10.988}, "sites": [["Pd", "2e", 0, 0.5, 0.5], ["Pd", "2g", 0, 0, 0.3192], ["Pd", "4i", 0, 0.5, 0.1351], ["In", "2h", 0.5, 0.5, 0.3197], ["As", "1a", 0, 0, 0]], "relaxed_in": "r²SCAN", "starting_structure": "a calculated one, made by putting other elements into a structure from the Materials Project or the Crystallography Open Database and relaxing it with the learned potential PET-OMat"}, "values": {"filled_shells": {"Pd 4d": {"electrons_per_atom": 9.3, "centre_eV": -2.74, "lower_mark_eV": -4.6, "upper_mark_eV": -1.0}, "In 5s": {"electrons_per_atom": 1.1, "centre_eV": -5.99, "lower_mark_eV": -7.8, "upper_mark_eV": -0.7}, "In 5p": {"electrons_per_atom": 1.9, "centre_eV": -3.63, "lower_mark_eV": -5.7, "upper_mark_eV": -1.1}, "As 4s": {"electrons_per_atom": 1.6, "centre_eV": -12.32, "lower_mark_eV": -12.9, "upper_mark_eV": -5.7}, "As 4p": {"electrons_per_atom": 3.4, "centre_eV": -4.84, "lower_mark_eV": -6.4, "upper_mark_eV": -0.9}}, "states_at_the_fermi_level_per_eV_per_atom": 0.25, "mean_states_per_eV_per_atom_in_ranges_from_the_fermi_level": {"−1.5 to 0 eV": 0.96, "−0.3 to 0 eV": 0.31, "0 to 0.3 eV": 0.23, "0 to 1.5 eV": 0.3}, "shares_at_the_fermi_level_percent": {"Pd 4d": 48, "In 5p": 10, "As 4p": 10, "In 5s": 10, "As 4s": 1, "the rest": 21}, "states_at_the_fermi_level_per_eV_per_atom_of_its_element": {"Pd 4d": 0.17, "In 5s": 0.13, "In 5p": 0.14, "As 4s": 0.021, "As 4p": 0.28}}, "ground_state": {"method": "r²SCAN", "program": "our DFT code", "energy_above_hull_meV_per_atom": 5, "magnetic_order": "none"}, "notes_on_the_results": {"notes": ["Within 1.5 eV of the Fermi level the density of states, per eV and atom and averaged over about 0.1 eV, is highest (1.66) at the lower end of that range. Within 1.5 eV of the Fermi level it is lowest (0.19) at +0.35 eV."]}, "run_times": {"this_property": ["Our DFT code, r²SCAN single point with density of states (11 atoms, 324 k-points, 1,536-point k-mesh for the density of states): 35 s on 16 vCPUs (Intel Xeon)."]}}